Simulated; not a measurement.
{"property": "binding of a point defect to a dislocation", "host": "SiC", "host_structure": "4H", "dislocation": "basal 90° Shockley partial", "burgers_vector": "1/3⟨1-100⟩, 1.78 Å long", "line": "⟨11-20⟩", "glide_plane": "(0001)", "core": "Si core", "form": "glide set, with the double-period reconstruction", "defect": "B in place of C", "series": ["Substitutes for C, and its vacancy, at the basal 90° Shockley partial (Si core; double period) in 4H-SiC, by defect", "B in place of C at the dislocations of 4H-SiC, by dislocation"], "definition": "The defect's energy in the perfect crystal less that at its best place found at the core, each over the same cell without it, so that a positive value means attraction. The defect is defined by the atoms added and removed, and may take any shape. The main value has the Fermi level at the middle of each method's own gap, and on each side the charge that HSE06 makes stable there, among those found. The cores' own bands keep their filling.", "cell": "A periodic cell of 896 atoms, 12.3 Å long along the line, has two straight dislocations of opposite sign, joined by a ribbon of single Shockley stacking fault. Each lies 19 Å from the nearest other, and the cell was strained to cancel its mean stress, except along the line. The two cores are chemically unlike. One dislocation takes the defect.", "method": "Plane-wave PAW DFT in our DFT code, at 0 K, with no vibrations or spin–orbit coupling. Every run has a cutoff of 330 eV (the middle of its fade, and below the program's default for many elements) and Gaussian smearing of 0.01 eV. r²SCAN relaxed the structures, at its own lattice. The values in HSE06 and a dielectric-dependent r²SCAN hybrid (15.1% exact exchange, which is 1/ε∞ in r²SCAN) are single points on those. Each supercell's energy follows our DFT code's search for lower electronic states, magnetic ones included. The reference is a perfect supercell of 896 atoms with the same length along the line. Forces are under 0.02 eV/Å, at the k-point (¼, ¼, ¼). Charged cells have Kumagai and Oba's correction, with r²SCAN's static permittivity (a mean of 10.0), and the two cells are aligned by the potential at the atoms farthest from the cores. A charge counts only where our own test finds its carriers bound to the defect, and not spread through the cell or along a core. A carrier that only a hybrid's own relaxation would trap is missed.", "search": "At the core the learned potential PET-MAD made 64 relaxations, from unlike sites and from random leaps. At each charge of the main search another learned potential relaxed 44 starts. DFT relaxed 27 structures: the lowest of those and some sites picked for their strain or bonding, and at other charges its own lowest and some with a bond opened. The perfect crystal was searched likewise, with 10 in DFT.", "known_errors": "This kind of calculation missed its small check against measurements. In Si, r²SCAN binds neutral O 44% and neutral B 90% more strongly than measured, and neutral Au 53% more weakly, though measurements average over sites. A weaker check of sites, mostly against images of nitride alloys, passed with 9 of 10: in eight cases in GaN, AlN and diamond (four from one experiment) r²SCAN puts the solute on the observed side of the core, as its size alone would, and in GaN it picks the dislocation that gathers more Al, but not the one that gathers more Mg. Binding energies in other hosts, and the charge levels, are unchecked. In 15 repeats, a cell with 1.8 times the atoms changed r²SCAN's binding by 0.025 eV (3%) on average, and by up to 0.08 eV (20%) for a charged dopant in GaAs. In 5, a longer line changed it by 0.016 eV (1%) on average. In 29 random cases, two searches from different seeds, one twice as wide and neither with exchanges of atoms, gave main values within 0.05 eV in 25. For a vacancy and an interstitial in SiC they differed by 0.6 and 0.7 eV (19 and 66%). In 6 cases the energy at some charge differed by over 0.1 eV, so the other charges and the levels are less sure. On 67 bindings in 14 semiconductors, r²SCAN in VASP differed by 0.024 eV (2%) on average, and at most by 0.18 eV (43%), for Cu in InP. That leaves out five in which VASP ended in another spin state, and those in which it gave no value. In 58 tests of r²SCAN, PBEsol and RPBE on small cells, these settings gave forces within 0.5% of those at 600 eV with the default cores.", "charge": {"at_the_core": -1, "in_the_perfect_crystal": -1}, "binding_energy_eV": {"r²SCAN": 0.94, "HSE06": 0.97, "dielectric-dependent r²SCAN hybrid": 0.97}, "agreement": "All find attraction. They span 0.03 eV, or 3% of their mean size.", "by_charge": {"+3": {"r²SCAN at the core": "3 Si at 1.87–1.97 Å, 0.0 μB, but not stable while the clean core is neutral, so the core itself may hold these carriers", "r²SCAN in the perfect crystal": "leaves holes in a band"}, "+2": {"r²SCAN at the core": "3 Si at 1.88–1.98 Å, 1.0 μB, but not stable while the clean core is neutral, so the core itself may hold these carriers", "r²SCAN in the perfect crystal": "not calculated"}, "+1": {"r²SCAN at the core": "3 Si at 1.88–1.99 Å, 0.0 μB", "r²SCAN in the perfect crystal": "4 Si at 1.92–1.99 Å, 2.0 μB", "binding_eV": {"r²SCAN": 2.82, "HSE06": 3.3}}, "0": {"r²SCAN at the core": "4 Si at 1.91–2.04 Å, 1.0 μB", "r²SCAN in the perfect crystal": "4 Si at 1.92–1.99 Å, 1.0 μB", "binding_eV": {"r²SCAN": 1.5}}, "−1": {"r²SCAN at the core": "4 Si at 1.95–2.03 Å, 0.0 μB", "r²SCAN in the perfect crystal": "4 Si at 1.91 Å, 0.0 μB", "binding_eV": {"r²SCAN": 0.94, "HSE06": 0.97}}}, "charge_levels": {"about": "Transitions between the charges that count, in eV above the perfect crystal's valence edge, so with no shallow, hydrogen-like ones. HSE06 has only the charges that r²SCAN makes stable, or nearly so, in or near its gap, at the core or in the crystal. The core's are given only within the window in which the clean core stays neutral, as judged by the clean array's bands and by opening a bond to trap two carriers.", "r²SCAN": {"crystal's_gap": 2.61, "in_the_perfect_crystal": {"0/−1": 0.35}, "window": [0.48, 2.4], "at_the_core": {"+1/−1": 1.11}, "binding_eV_with_the_Fermi_level_at_the_window's_ends": [2.19, 0.94]}, "HSE06": {"crystal's_gap": 3.14, "in_the_perfect_crystal": {"+1/0": 0.01, "0/−1": 0.59}, "window": [0.6, 2.91], "at_the_core": {"+1/−1": 1.46}, "binding_eV_with_the_Fermi_level_at_the_window's_ends": [2.69, 0.97]}}, "by_place": {"about": "r²SCAN's binding at each unlike place that it relaxed, with the charge −1 there and in the perfect crystal. The crystal has hexagonal and cubic sites, and the reference is the lower, so a place of the other sort includes their difference.", "columns": ["x from the core's middle (Å)", "y", "the clean site's volume (% over the crystal's)", "nearest atoms", "binding (eV)"], "rows": [[1.8, -2.5, 13.0, "4 Si at 1.95–2.03 Å", 0.94], [-0.9, -2.6, 8.6, "4 Si at 1.92–2.01 Å", 0.69], [-0.6, -0.2, 0.3, "4 Si at 1.90–1.94 Å", 0.35], [0.6, -0.2, 2.7, "4 Si at 1.90–1.94 Å", 0.3], [-5.3, -10.3, 0.0, "4 Si at 1.91–1.92 Å", 0.09, "between the dislocations"], [-0.4, -0.1, 2.7, "4 Si at 1.92–1.97 Å", 0.0], [2.6, 2.5, -4.5, "4 Si at 1.86–1.89 Å", -0.43]]}, "structures_in_r²SCAN": {"about": "Of the main states. Atoms are given in Å from the guest, with z along the line, and at the core y normal to (0001). The crystal's nearest neighbours are 1.89 Å apart. A Löwdin charge depends on its basis, and suits only a comparison of the two places.", "clean_core": {"period_ang": 6.16, "in_6.16_ang_of_line": {"rings_of_3_4_5_or_7_atoms": {"5": 4, "7": 8}, "atoms_without_their_four_usual_neighbours": {"Si bonded to 3 C and 1 Si": 4}}, "shortest_and_longest_bonds_ang": {"Si–C": [1.83, 2.04], "Si–Si": [2.33, 2.33]}, "least_and_greatest_bond_angle_deg": [94, 134]}, "at_the_core": {"ang_from_the_core's_middle": 3.1, "side": "away from the extra half-plane (stretched)", "clean_site's_Voronoi_volume_percent_over_the_crystal's": 13.0, "clean_site's_neighbours": {"Si": 4}, "electron's_potential_energy_at_the_clean_site_over_the_far_atoms'_eV": -0.56, "nearest_atoms": "4 Si at 1.95–2.03 Å", "ang_off_its_site": 0.05, "host_atoms_that_moved_over_0.3_bonds": 0, "Lowdin_charge_e": -1.08, "moment_added_to_the_cell_muB": 0.0, "charge_correction_eV": 0.07, "atoms": ["B 0.00 0.00 0.00", "Si 1.09 0.49 1.54", "Si 1.12 0.49 -1.54", "Si 0.03 -2.01 0.01", "Si -1.95 0.55 0.08", "C 0.16 -0.17 -3.10", "C 0.16 -0.17 3.12", "C 1.37 2.40 1.50", "C -2.77 -0.09 -1.53", "Si 0.68 3.10 -0.12", "C -1.79 -2.68 0.03", "C -2.78 -0.09 1.66", "C 1.54 2.37 -1.60", "C 0.97 -2.72 -1.52", "C 0.96 -2.72 1.54", "C 2.89 -0.19 1.56", "C 2.91 -0.21 -1.53"]}, "in_the_perfect_crystal": {"nearest_atoms": "4 Si at 1.91 Å", "ang_off_its_site": 0.01, "host_atoms_that_moved_over_0.3_bonds": 0, "Lowdin_charge_e": -1.15, "moment_added_to_the_cell_muB": 0.0, "charge_correction_eV": 0.07, "atoms": ["B 0.00 0.00 0.00", "Si -0.90 0.63 -1.56", "Si -0.90 0.63 1.56", "Si 1.80 0.63 0.00", "Si 0.00 -1.91 0.00", "C 0.00 0.00 -3.11", "C 0.00 0.00 3.11", "C 2.70 0.00 1.55", "C 2.70 0.00 -1.55", "C -2.69 0.00 -1.56", "C -2.69 0.00 1.56", "C 0.90 -2.55 -1.55", "C 0.90 -2.55 1.55", "C -1.79 -2.54 0.00", "C -0.90 2.55 -1.56", "C -0.90 2.55 1.56", "C 1.80 2.55 0.00", "Si 0.00 3.12 0.00"]}}, "run_times": ["r²SCAN relaxation of the host alone in the dipole's cell, with a search for lower electronic states, in our DFT code (896 atoms): 516 s on 32 vCPUs (AMD EPYC).", "a search of a defect's sites and shapes, with the learned potential PET-MAD, 2 runs (896 atoms): 316 to 333 s each on 16 vCPUs (AMD EPYC).", "r²SCAN relaxation of the defect in the dipole's cell, with a search for lower electronic states, in our DFT code, 20 runs (896 atoms): 595 to 2,681 s each on 32 vCPUs (AMD EPYC, Intel Xeon).", "relaxations with a learned potential, and not DFT, 9 runs (896 atoms): 8 to 25 s each on one shared H100.", "r²SCAN relaxation of the defect in the dipole's cell, with a search for lower electronic states, in our DFT code, 7 runs (896 atoms): 35 to 99 s each on one H100.", "r²SCAN relaxation of the host after the guest has left, in the dipole's cell, with a search for lower electronic states, in our DFT code (896 atoms): 34 s on one H100.", "HSE06 single point of the defect in the dipole's cell, with a search for lower electronic states, in our DFT code, 3 runs (896 atoms): 61 to 65 s each on one H100.", "HSE06 single point of the host alone in the dipole's cell, with a search for lower electronic states, in our DFT code (896 atoms): 58 s on one H200.", "HSE06 single point of the defect in the dipole's cell, with a search for lower electronic states, in our DFT code (896 atoms): 56 s on one H200.", "r²SCAN relaxation of carriers that the clean core traps, in the dipole's cell, with a search for lower electronic states, in our DFT code, 2 runs (896 atoms): 600 to 648 s each on 32 vCPUs (AMD EPYC).", "HSE06 single point of carriers that the clean core traps, in the dipole's cell, with a search for lower electronic states, in our DFT code (896 atoms): 62 s on one H200.", "dielectric-dependent r²SCAN hybrid single point of the defect in the dipole's cell, with a search for lower electronic states, in our DFT code (896 atoms): 85 s on one H100.", "dielectric-dependent r²SCAN hybrid single point of the host alone in the dipole's cell, with a search for lower electronic states, in our DFT code (896 atoms): 86 s on one H100.", "r²SCAN relaxation of the host alone in the perfect supercell, with a search for lower electronic states, in our DFT code (896 atoms): 455 s on 32 vCPUs (AMD EPYC).", "r²SCAN relaxation of the defect in the perfect supercell, with a search for lower electronic states, in our DFT code, 8 runs (896 atoms): 680 to 6,007 s each on 32 vCPUs (AMD EPYC).", "r²SCAN relaxation of the defect in the perfect supercell, with a search for lower electronic states, in our DFT code, 2 runs (896 atoms): 106 to 205 s each on one H100.", "HSE06 single point of the defect in the perfect supercell, with a search for lower electronic states, in our DFT code, 3 runs (896 atoms): 59 to 184 s each on one H200.", "HSE06 single point of the host alone in the perfect supercell, with a search for lower electronic states, in our DFT code (896 atoms): 61 s on one H200.", "dielectric-dependent r²SCAN hybrid single point of the defect in the perfect supercell, with a search for lower electronic states, in our DFT code (896 atoms): 90 s on one H100.", "dielectric-dependent r²SCAN hybrid single point of the host alone in the perfect supercell, with a search for lower electronic states, in our DFT code (896 atoms): 88 s on one H100."]}